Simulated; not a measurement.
{"step": "AlH2(N(CH3)2)* → AlH(N(CH3)2)* + H*", "face": "RhAl(110)", "about": "Part of a network of reactions for the thermal atomic layer deposition of RhAl on itself. The slab was cut from the crystal at rev-vdW-DF2's lattice (a = 2.990 Å), and is 6.4 Å thick, with its lowest 50% of atoms held and Al and Rh outermost. In rev-vdW-DF2 it had the lowest surface energy of 8 endings of 5 low-index faces that aren't polar, each in its smallest cell, at chemical potentials midway between those of the film's equilibria with its two neighbouring solids. In rev-vdW-DF2's tests of this slab with Cl, CO and an adatom, a finer k-mesh than the energies' moved an energy of adsorption by up to 0.04 eV (2.3%), a wider cell (where the site was the same) by 0.009 eV (0.5%), and more held layers by 0.06 eV (3.7%), where the percentages are of those energies' mean size.", "method": "Plane-wave PAW DFT in our DFT code. rev-vdW-DF2 made the structures and vibrations, from starts that learned potentials proposed, and r²SCAN+rVV10, optB88-vdW and RPBE are single points on those structures. optB88-vdW is close kin to rev-vdW-DF2, so their agreement shows little, and RPBE has no dispersion, so it binds large fragments too weakly. A star marks what is adsorbed. Each fragment is alone in its cell on a clean face, where a film that grows is crowded and rough. Energies are electronic, with no zero-point energy unless they say so. The slab is Al32Rh32, with its lowest 32 atoms held, in a cell of 1.01 nm² by 25 Å, with a dipole correction. Its k-mesh is 2×2 shifted for structures and 3×3 for energies, which are extrapolated from a Gaussian smearing of 0.2 eV. Each energy had a search for lower electronic states. rev-vdW-DF2's also tested for a magnet, and the other methods have spin only where it found one. Wavenumbers are with the slab held still, so by the reduced mass the stretch of a bond to one of its atoms is too low, by up to about half where that atom is much the lighter. Reactants and products are each at their lowest found, and apart, from runs that aren't among those timed here. Free molecules and solids were relaxed in rev-vdW-DF2 too, in cells and meshes of their own, and each method has one cutoff for them and the slab. Atoms count as bonded within 1.22 times the sum of their covalent radii plus 0.1 Å, and hollows of different stacking aren't told apart.", "search": "The learned potential PET-MAD began 18 scans and 40 guesses with the bonds half made, and refined the lowest, which it also tried at 24 other places. Another learned potential climbed from 32 copies of the lowest tops. DFT tried 1 of the lowest paths, and a lower one may exist. Moves between sites and conformers are taken to be faster than the step. One calculator jumped between all these structures, which is the likely cause of any warning on its trajectory's energy.", "known_errors": ["Against 15 barriers of small molecules on Ru, Rh, Ir and NiAl, derived from measurements (three are those of functionals that match molecular beams, one of them RPBE), the mean absolute error was 0.41 eV (46% of the mean size) in rev-vdW-DF2, 0.50 (55%) in r²SCAN+rVV10, 0.35 (39%) in optB88-vdW and 0.16 (18%) in RPBE. On average rev-vdW-DF2 put the 7 from the gas 0.56 eV (77%) too low, the 5 splittings on the surface 0.29 eV (31%) too low and the 3 recombinations 0.28 eV (22%) too high. In rev-vdW-DF2, 29 differences between them of over 0.2 eV (0.87 on average) were 58% off, and 86% had the right sign. So rev-vdW-DF2 missed our pass mark (0.2 eV and 25%, with differences under 50% off and 85% right in sign). RPBE met it. Trends between faces are barely tested. No measured case had a halogen, a precursor or a large ligand, or was on Mo or a silicide.", "In all 26 whole reactions that were checked against tabulated enthalpies (of metal halides, carbonyls and RuO₄), all four methods put the way from the gaseous precursor to the film too far uphill, by a mean 1.6 to 1.9 eV a molecule (47% to 57% of the mean size). Their spread doesn't show this error, and how it's shared among the steps is unknown.", "A random 162 steps were searched again on PET-MAD alone, about three times as hard and from another seed. In rev-vdW-DF2 its top was over 0.1 eV lower (about 14% of a typical barrier) in 24, and that much higher in 11. Only 10 of the lower ones were converged saddles that lead to the products, and those were at most 0.5 eV lower.", "As a test of the program alone, VASP made r²SCAN+rVV10 single points on the same structures for 1099 steps of smaller fragments without spin. Its barriers differed from our DFT code's by a mean 0.004 eV (0.6% of their mean size), and by at most 0.03."], "outcome": "The top is a saddle that was converged on DFT's forces, with a negative curvature along its mode. DFT relaxations from its two sides gave the structures before and after it. Those could stop at 0.05 eV/Å, so either may be a shelf and no true minimum.", "top_above_the_reactants_eV": {"rev-vdW-DF2": 0.03, "r²SCAN+rVV10": 0.03, "optB88-vdW": 0.04, "RPBE": 0.03, "range": "0.01 eV, of values near zero (0.01 eV without RPBE)"}, "top_above_the_free_molecule_eV": {"rev-vdW-DF2": -3.16, "r²SCAN+rVV10": -3.65, "optB88-vdW": -2.98, "RPBE": -2.5, "range": "1.15 eV, 37% of their mean size (0.67 eV without RPBE)", "signs": "agree"}, "reaction_energy_eV": {"rev-vdW-DF2": -0.12, "r²SCAN+rVV10": -0.11, "optB88-vdW": -0.11, "RPBE": -0.12, "range": "0.01 eV, 9% of their mean size (0.01 eV without RPBE)", "signs": "agree"}, "rates": {"about": "By transition-state theory, at kT/h over the highest in free energy of the top and the two sides, with no tunnelling, diffusion or count of equivalent paths. Where two fragments meet, a constant is per site, and is to be multiplied by both coverages. The adsorbate's atoms vibrate harmonically on a rigid slab, with imaginary modes and those under 50 cm⁻¹ raised to that, which understates the entropy of what is loosely bound.", "°C": [200, 300, 400], "forward": {"rev-vdW-DF2_zero_point_change_to_the_top_eV": -0.04, "rev-vdW-DF2_prefactor_over_the_top_at_300_°C_per_s": "7.8e+12", "log10_rate_constant_per_s": {"rev-vdW-DF2": [12.9, 13.0, 13.0], "r²SCAN+rVV10": [12.9, 12.9, 13.0], "optB88-vdW": [12.9, 12.9, 12.9], "RPBE": [12.9, 12.9, 13.0], "range": [0.0, 0.1, 0.1], "range_without_RPBE": [0.0, 0.1, 0.1]}}, "backward": {"rev-vdW-DF2_zero_point_change_to_the_top_eV": -0.02, "rev-vdW-DF2_prefactor_over_the_top_at_300_°C_per_s": "1.2e+13", "log10_rate_constant_per_s": {"rev-vdW-DF2": [11.6, 12.0, 12.2], "r²SCAN+rVV10": [11.7, 12.0, 12.2], "optB88-vdW": [11.7, 12.0, 12.2], "RPBE": [11.7, 12.0, 12.2], "range": [0.1, 0.0, 0.0], "range_without_RPBE": [0.1, 0.0, 0.0]}}, "from_the_gas": {"about": "Of an ideal gas that is trapped at every collision, and then either leaves or takes this step, on 15 sites a nm².", "collisions_per_site_and_s_at_10_Pa": [9400.0, 8600.0, 7900.0], "log10_chance_per_collision": {"rev-vdW-DF2": [0.0, 0.0, 0.0], "r²SCAN+rVV10": [0.0, 0.0, 0.0], "optB88-vdW": [0.0, 0.0, 0.0], "RPBE": [0.0, 0.0, 0.0], "range": [0.0, 0.0, 0.0], "range_without_RPBE": [0.0, 0.0, 0.0]}}}, "in_rev-vdW-DF2": {"apart": {"AlH2(N(CH3)2)*": "Al to 2 Al and 2 Rh; H to 1 Rh (×2)", "AlH(N(CH3)2)*": "Al to 2 Al and 2 Rh; H to 1 Rh", "H*": "H to 1 Al and 2 Rh"}, "along_the_path": {"before": {"eV_against_the_top_on_the_structures_mesh": -0.03, "parting_Al1–H11_Å": 2.0, "bonded": "Al to 2 Al and 2 Rh; H to 1 Rh (×2)"}, "top": {"eV_against_the_top_on_the_structures_mesh": 0.0, "parting_Al1–H11_Å": 2.45, "bonded": "Al to 2 Al and 2 Rh; H to 1 Rh (×2)"}, "after": {"eV_against_the_top_on_the_structures_mesh": -0.1, "parting_Al1–H11_Å": 3.1, "bonded": "Al to 2 Al and 2 Rh; H to 2 Rh; H to 1 Rh"}}, "at_the_top": {"bonds_to_the_slab_Å": {"Al1–Rh(s)": [2.41, 2.44], "Al1–Al(s)": [2.9, 2.96], "H11–Rh(s)": [1.65], "H12–Rh(s)": [1.66]}, "own_bonds_Å": {"Al1–N6": 1.78, "C2–N6": 1.46, "N6–C7": 1.46, "Al1–H12": 1.98}, "bader_charge_e": 0.73, "bader_charges_e": {"Al1": 1.98, "C2": 0.35, "N6": -1.43, "C7": 0.35}, "work_function_eV": {"clean": 5.05, "with_it": 4.4}, "d_band_centre_of_the_bonded_atoms_when_clean_eV": -1.61, "largest_move_of_a_slab_atom_Å": 0.17, "wavenumbers_cm-1": "341i 30 54 56 128 164 182 190 225 235 240 290 293 387 631 668 981 1053 1077 1124 1150 1264 1398 1422 1423 1432 1448 1469 1709 1726 2873 2878 2907 2917 2993 2994", "structure_Å": "Al1 0.00 0.00 1.87; C2 -0.65 -0.85 4.52; H3 -1.21 -1.60 3.93; H4 -1.37 -0.33 5.17; H5 0.06 -1.39 5.17; N6 0.05 0.08 3.64; C7 0.79 1.08 4.38; H8 1.31 1.77 3.70; H9 1.55 0.61 5.03; H10 0.12 1.68 5.03; H11 1.02 2.16 1.32; H12 -1.18 -1.57 1.59; Al(s) -1.84 1.26 -0.07; Al(s) 1.76 -1.28 -0.06; Rh(s) 0.85 1.23 -0.03; Rh(s) -0.93 -1.25 -0.01"}}, "notes": ["No barrier was sought between the gas and its adsorbed state."], "run_times": ["a search for a fragment's poses with the learned potential PET-MAD (76 atoms): 315 s on 16 vCPUs (AMD EPYC).", "a search for a step's saddles with the learned potential PET-MAD (76 atoms): 393 s on 16 vCPUs (AMD EPYC).", "rev-vdW-DF2 search for a saddle and its ends in our DFT code, with the learned potential PET-MAD choosing the steps (76 atoms): 229 s on 16 vCPUs (AMD EPYC).", "rev-vdW-DF2 relaxation of a slab in our DFT code (64 atoms): 21 s on 16 vCPUs (AMD EPYC).", "rev-vdW-DF2 single point on a slab in our DFT code, with a search for lower electronic states, 3 runs (64 to 76 atoms): 12 to 205 s each on 16 vCPUs (AMD EPYC).", "r²SCAN+rVV10 single point on a slab in our DFT code, with a search for lower electronic states, 2 runs (64 to 76 atoms): 72 to 92 s each on 16 vCPUs (AMD EPYC).", "optB88-vdW single point on a slab in our DFT code, with a search for lower electronic states, 2 runs (64 to 76 atoms): 21 to 43 s each on 16 vCPUs (AMD EPYC).", "RPBE single point on a slab in our DFT code, with a search for lower electronic states, 2 runs (64 to 76 atoms): 18 to 28 s each on 16 vCPUs (AMD EPYC).", "searches for saddles and their ends with a learned potential, and not DFT (76 atoms): 6 s on one shared H100.", "rev-vdW-DF2 force constants of an adsorbate by finite differences in our DFT code, 2 runs (76 atoms): 457 to 662 s each on 16 vCPUs (AMD EPYC, Intel Xeon)."]}